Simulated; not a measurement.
{"formula": "Fe3Ir2", "space_group": "C2/m", "property": "Bader charges", "method": {"name": "r²SCAN, with Bader's analysis of the density", "program": "our DFT code", "known_error": "In our tests on over 100 crystals, our DFT code's and VASP's mean charges of an element differed by 0.01 e in the median, and by about 0.3 e at most, in perchlorates, where our DFT code's match a calculation with all the electrons."}, "notes": ["A Bader charge is not an oxidation state: in a salt it's usually smaller, and in an alloy it also counts how the atoms share the space.", "Our own script averages the atoms' charges, and gives any maximum of the density on a bond between two like atoms of a non-metal or metalloid to those atoms.", "Electrons between the atoms, as in an electride, count as an atom's unless the density has a maximum there.", "The values leave out spin–orbit coupling.", "The remaining notes are on the crystal's structure and ground state.", "r²SCAN puts the magnetic metals Cr, Fe and Co too low in energy beside many of their compounds, so one that has been made can seem unstable, most of all where that element is among its competing phases.", "r²SCAN can give a metal moments that are too large, or that the real one lacks, and can choose the wrong order."], "values": {"mean_charges_e": {"Fe": 0.57, "Ir": -0.86}, "mean_basin_volumes_Å3": {"Fe": 10.1, "Ir": 17.3}}, "structure": {"cell": {"a": 8.169, "b": 3.747, "c": 5.831, "beta": 133.19}, "sites": [["Fe", "2a", 0, 0, 0], ["Fe", "4i", 0.1964, 0, 0.599], ["Ir", "4i", 0.4088, 0, 0.205]], "relaxed_in": "r²SCAN", "starting_structure": "a calculated one from the Alexandria database"}, "ground_state": {"method": "r²SCAN", "program": "our DFT code", "energy_above_hull_meV_per_atom": 99, "magnetic_order": "antiferromagnetic"}, "run_times": {"this_property": ["Our DFT code, r²SCAN single point with Bader charges (10 atoms, 648 k-points, spin-polarised): 43 s on 16 vCPUs (AMD EPYC)."]}}